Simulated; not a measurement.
{"formula": "Ca3Pd2Au", "space_group": "P4/mmm", "property": "orbital make-up of the electronic states", "method": {"name": "r²SCAN, with Löwdin's projections of the states", "program": "our DFT code", "known_error": "In our tests on 61 crystals, our DFT code and VASP agreed within 0.05 eV on a centre and 1 point on a share nine times in ten, but another choice of orbitals often changes a share by 10 to 60% of itself, and typically moves a centre by 0.1 eV, or by 0.3 for an early metal's d and 0.7 for a metal's p."}, "notes": ["Our DFT code projects the states on free atoms' orbitals, made orthogonal by Löwdin's method, and our own script averages over energy, so counts and shares are approximate.", "A shell's centre is the mean energy of the middle 80% of its filled states, over all its element's atoms, and its marks are the means around their 10% and 90% points. Its count includes its share of the bonds, so a formally empty shell has one too.", "Energies are from the Fermi level, and states are counted down to −12 eV. A shell may have gaps between its marks, so its centre is a mean and needn't be a level. Weight in a distant band can pull a mark far out, and the centre too.", "Densities of states are of both spins, and are converged to about 5%, except beside narrow peaks and in dips. Those at the Fermi level are averaged over about 0.1 eV, so beside a steep edge they take in its tail.", "The empty d shell of Ca is projected on for the shares, and not for the counts.", "The d shell of Ca is wide enough to take in part of the neighbours' states, so its weight at the Fermi level can be too high.", "These states are calculated without spin–orbit coupling, which would split Au 5d."], "caution": "Some of these results are doubtful; see the notes after them.", "structure": {"cell": {"a": 3.55, "c": 10.561}, "sites": [["Ca", "1a", 0, 0, 0], ["Ca", "2g", 0, 0, 0.3259], ["Pd", "2h", 0.5, 0.5, 0.1624], ["Au", "1d", 0.5, 0.5, 0.5]], "relaxed_in": "r²SCAN", "starting_structure": "a calculated one from the Alexandria database"}, "values": {"filled_shells": {"Pd 4d": {"electrons_per_atom": 9.7, "centre_eV": -2.72, "lower_mark_eV": -3.3, "upper_mark_eV": -2.1}, "Au 5d": {"electrons_per_atom": 9.8, "centre_eV": -4.77, "lower_mark_eV": -5.2, "upper_mark_eV": -4.1}}, "states_at_the_fermi_level_per_eV_per_atom": 0.34, "mean_states_per_eV_per_atom_in_ranges_from_the_fermi_level": {"−1.5 to 0 eV": 0.33, "−0.3 to 0 eV": 0.36, "0 to 0.3 eV": 0.36, "0 to 1.5 eV": 0.51}, "shares_at_the_fermi_level_percent": {"Ca 3d": 45, "Pd 4d": 8, "Au 5d": 2, "the rest": 46}, "states_at_the_fermi_level_per_eV_per_atom_of_its_element": {"Ca 3d": 0.3, "Pd 4d": 0.079, "Au 5d": 0.036}}, "ground_state": {"method": "r²SCAN", "program": "our DFT code", "energy_above_hull_meV_per_atom": 25, "magnetic_order": "none"}, "notes_on_the_results": {"notes": ["Within 1.5 eV of the Fermi level the density of states, per eV and atom and averaged over about 0.1 eV, is highest (0.62) at +0.85 eV. Within 1.5 eV of the Fermi level it is lowest (0.27) at −1.25 eV.", "The rest of the states lies in shells that aren't named, such as most elements' outer s, or in no orbital, as between the atoms. At the Fermi level it is so large that the named shells are a poor description. Most metals' empty p shells aren't projected on, so their neighbours' counts and shares take in part of that weight."]}, "run_times": {"this_property": ["Our DFT code, r²SCAN single point with density of states, 2 runs (6 atoms, 400 k-points, 2,527-point k-mesh for the density of states): 36 to 42 s each on 4 vCPUs (Intel Xeon).", "Of these, the runs added for the analysis of the shells (methods run: r²SCAN) used 2.4 vCPU-minutes.", "Of these, the runs added for the analysis of the Fermi level (methods run: r²SCAN) used 2.8 vCPU-minutes.", "A calculation may also rest on runs that weren't added for it."]}}